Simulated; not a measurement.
{"material": "P6₃/mmc CuS(0001) on P4/mbm Mo₃B₂(110)", "family": "joints between two conductors", "design": {"substrate": "Mo3B2", "film": "CuS", "fit": 1}, "method": "One abrupt interface between two stoichiometric slabs in vacuum, at 0 K, with the film strained to the substrate. Indices are on the axes of each space group's standard setting. Each crystal was relaxed beforehand in r²SCAN+rVV10 in VASP. The learned potential PET-MAD ranked its faces and endings, and with D3 chose the arrangement, and but for magnetic metals and some other magnets set the film's thinning and inner displacements and each slab's far face, which DFT holds as they are. r²SCAN+rVV10 in our DFT code (PAW, 480 eV, dipole correction) relaxed up to 6 Å on each side of the interface, and the same atoms of each slab alone, for up to three pairs of endings. The values are those of the pair whose joined cell has the lowest energy in that DFT, once their unlike far faces are allowed for. The joined cells have the same atoms, and what one far face costs more than another is taken from single points of the same method, on slabs as wide as one repeat of the ending, which have those far faces, as the potential relaxed them, under the same top. A pair whose interface has other shares of the elements can't be compared in that way. It is placed by its work of separation less the cost of its two cuts, which is the potential's with the bare slabs' gain in DFT taken off, against a pair that differs from it in nothing else, and where two do, against the one that puts it further forward.", "check_against_measurements": {"summary": "The works were compared with published values for 30 pairs. The 6 pairs of solid elements, whose values rest on estimated surface energies, were 0.27 J/m² off (root mean square), but the 24 of a metal on a carbide, nitride or boride, mostly measured as liquid drops and then raised by 28% (the median by which the solid metals' calculated surface energies exceed their liquids' measured surface tensions), were 1.3 J/m² too high on average, and their differences hardly beat predicting none (1.15 against 1.26 J/m²). The work functions of 41 faces, nearly all of elements, were 0.31 eV off, and 0.11 eV too low on average. Works between other compounds, and the distance, are unchecked. About a fifth of the library was added after this comparison: most of its magnets, ordered alloys and semimetals, every crystal of over 24 atoms, and those with Pr, Nd or a noble gas.", "properties": {"work of separation": {"bar": "missed, with an error in a change of 1.18 J/m², against a bar of 0.45 and 1.44 for predicting no change", "least_change_taken_as_resolved": "1.45 J/m²"}, "contact potential": {"bar": "missed, with an error in a change of 0.41 eV, against a bar of 0.30 and 0.82 for predicting no change", "least_change_taken_as_resolved": "0.45 eV"}}}, "warnings": ["Nothing tests how far the two crystals would react in time, or whether this interface could be grown. Other faces, endings or oxygen contents can give very different values."], "caution": "Some of these results are doubtful; see the notes after them.", "substrate": {"formula": "Mo3B2", "space_group": "P4/mbm", "lattice_lengths_A": [6.01, 6.01, 3.142], "face": "(110)", "cells_in_the_ending": 1, "outer_planes_before_relaxing": "Mo, Mo₂ at 0.7 Å, Mo at 1.3 Å, B at 1.8 Å", "on_the_relaxed_bare_face": "each element's outermost atom lies at a depth of 0.0 Å for Mo and 1.6 Å for B", "bare_work_function_eV": 4.9}, "film": {"formula": "CuS", "space_group": "P6_3/mmc", "lattice_lengths_A": [3.755, 3.755, 16.253], "face": "(0001)", "cells_in_the_ending": 1, "outer_planes_before_relaxing": "CuS, Cu at 2.3 Å", "on_the_relaxed_bare_face": "each element's outermost atom lies at a depth of 0.0 Å for Cu and 0.0 Å for S", "note": "The lattice lengths are the unstrained crystal's, and the bare levels the strained film's.", "bare_work_function_eV": 5.54}, "fit": "9 cells of CuS(0001) on 4 of Mo₃B₂(110), with [1-100] along [001], in 106.8 Å² and 228 atoms; the film is strained by +0.6% and −3.4% in the plane and +0.7% along its normal", "values": {"work_of_separation_J_per_m2": 3.07, "shortest_distance_across_A": 2.38, "contact_potential_eV": 0.64}, "standard_errors": {}, "definitions": {"work_of_separation_J_per_m2": "The energy to part the interface into two relaxed slabs, with the film still strained.", "shortest_distance_across_A": "The shortest distance between an atom of the substrate and one of the film.", "contact_potential_eV": "The film's work function less the substrate's, on the bare faces that join."}, "search": ["the learned potential PET-MAD, with D3's dispersion, relaxed 48 placings of 6 pairs of endings, and has a work of separation of 3.37 J/m² for this one", "Mo₃B₂ ends, before relaxing and in one cell of its face, in Mo, Mo₂ at 0.7 Å, Mo at 1.3 Å, B at 1.8 Å", "CuS ends, before relaxing and in one cell of its face, in CuS, Cu at 2.3 Å"], "other_endings": ["in the same DFT with CuS ending in Cu, S at 0.7 Å, S at 2.8 Å, which ranks 0.45 J/m² behind: contact potential −1.25 eV and work of separation 3.30 J/m², with a bare work function of 3.65 eV for CuS and S–Mo nearest across (its joined cell's furthest atom, of Cu, moved 1.76 Å; less sure, for a rearranged joined cell and the start of a reaction or of mixing)", "in the same DFT with Mo₃B₂ ending in B, Mo at 0.5 Å, Mo₂ at 1.2 Å, Mo at 1.8 Å, which ranks 0.46 J/m² behind: contact potential +0.48 eV and work of separation 2.82 J/m², with a bare work function of 5.06 eV for Mo₃B₂ and S–B nearest across (its joined cell's furthest atom, of Cu, moved 1.53 Å; less sure, for a rearranged joined cell)"], "bonding": "shortest distance across 2.38 Å (S–Mo, the film's atom first); contacts within 1.17 times their covalent radii and 0.7 Å of both atoms' shortest: S–Mo 21.5 per nm² at 2.38–2.74 Å, Cu–Mo 15.0 per nm² at 2.49–3.09 Å", "structure": {"cell_A": [[-6.284, 0.0, 0.0], [-3.142, -17.0, 0.0], [0.0, 0.0, 40.32]], "symbols": "B Mo Mo B B B Mo Mo Mo Mo B Mo Mo B B B Mo Mo Mo Mo B Mo Mo B B B Mo Mo Mo Mo B Mo Mo B B B Mo Mo Mo Mo B Mo Mo B B B Mo Mo Mo Mo B Mo Mo B B B Mo Mo Mo Mo B Mo Mo B B B Mo Mo Mo Mo B Mo Mo B B B Mo Mo Mo Mo B Mo Mo B B B Mo Mo Mo Mo B Mo Mo B B B Mo Mo Mo Mo B Mo Mo B B B Mo Mo Mo Mo B Mo Mo B B B Mo Mo Mo Mo Cu S S Cu Cu S Cu S S Cu Cu S Cu S S Cu Cu S Cu S S Cu Cu S Cu S S Cu Cu S Cu S S Cu Cu S Cu S S Cu Cu S Cu S S Cu Cu S Cu S S Cu Cu S Cu S S Cu Cu S Cu S S Cu Cu S Cu S S Cu Cu S Cu S S Cu Cu S Cu S S Cu Cu S Cu S S Cu Cu S Cu S S Cu Cu S Cu S S Cu Cu S Cu S S Cu Cu S", "substrate_atoms": 120, "positions_from_the_learned_potential_A": [[-6.29, -6.38, 6.5], [-4.72, -4.91, 7.22], [-4.71, -7.84, 7.22], [-6.29, -3.04, 7.29], [-6.29, -1.21, 7.29], [-6.29, -6.38, 8.22], [-4.71, -2.13, 8.64], [-6.29, -8.5, 9.32], [-6.29, -4.25, 9.31], [-4.71, -6.37, 9.95], [-6.28, -2.13, 10.49], [-4.71, -0.66, 11.43], [-4.71, -3.59, 11.43], [-6.28, -7.33, 11.43], [-6.28, -5.42, 11.43], [-6.28, -2.12, 12.39], [-4.71, -6.38, 12.9], [-6.28, -4.24, 13.55], [-6.29, -8.51, 13.53], [-4.71, -2.12, 14.21], [-6.29, -6.36, 14.71], [-4.73, -4.9, 15.72], [-4.72, -7.84, 15.67], [-6.28, -3.08, 15.67], [-6.27, -1.17, 15.68], [-6.3, -6.36, 16.59], [-4.7, -2.14, 17.06], [-6.28, -8.5, 17.75], [-6.31, -4.25, 17.83], [-4.73, -6.42, 18.26], [-3.14, -6.38, 6.5], [-1.57, -4.91, 7.22], [-1.57, -7.84, 7.22], [-3.15, -3.04, 7.29], [-3.15, -1.21, 7.29], [-3.14, -6.38, 8.22], [-1.57, -2.13, 8.64], [-3.14, -8.5, 9.32], [-3.14, -4.25, 9.31], [-1.57, -6.37, 9.95], [-3.14, -2.13, 10.49], [-1.57, -0.66, 11.43], [-1.57, -3.59, 11.43], [-3.14, -7.33, 11.43], [-3.14, -5.42, 11.43], [-3.14, -2.12, 12.39], [-1.57, -6.38, 12.9], [-3.14, -4.24, 13.55], [-3.14, -8.5, 13.53], [-1.57, -2.12, 14.2], [-3.14, -6.36, 14.72], [-1.58, -4.89, 15.71], [-1.57, -7.85, 15.67], [-3.15, -3.1, 15.68], [-3.15, -1.16, 15.68], [-3.14, -6.37, 16.6], [-1.58, -2.13, 17.01], [-3.14, -8.49, 17.69], [-3.12, -4.29, 17.91], [-1.55, -6.43, 18.3], [-6.29, -14.88, 6.5], [-4.72, -13.41, 7.22], [-4.71, -16.34, 7.22], [-6.29, -11.54, 7.29], [-6.29, -9.71, 7.29], [-6.29, -14.88, 8.22], [-4.71, -10.63, 8.64], [-3.14, -0.0, 9.32], [-6.29, -12.75, 9.31], [-4.71, -14.87, 9.95], [-6.28, -10.63, 10.49], [-4.71, -9.16, 11.43], [-4.71, -12.09, 11.43], [-6.28, -15.83, 11.43], [-6.28, -13.92, 11.43], [-6.28, -10.62, 12.39], [-4.71, -14.88, 12.9], [-6.28, -12.76, 13.55], [-3.14, -0.01, 13.55], [-4.71, -10.64, 14.19], [-6.28, -14.88, 14.73], [-4.72, -13.4, 15.71], [-4.69, -16.35, 15.72], [-6.27, -11.6, 15.64], [-6.27, -9.67, 15.64], [-6.28, -14.88, 16.6], [-4.69, -10.62, 17.02], [-6.29, -17.0, 17.87], [-6.29, -12.74, 17.8], [-4.71, -14.87, 18.27], [-3.14, -14.88, 6.5], [-7.86, -13.41, 7.22], [-7.86, -16.34, 7.22], [-3.15, -11.54, 7.29], [-3.15, -9.71, 7.29], [-3.14, -14.88, 8.22], [-7.86, -10.63, 8.64], [-0.0, -0.0, 9.32], [-3.14, -12.75, 9.31], [-7.86, -14.87, 9.95], [-3.14, -10.63, 10.49], [-7.86, -9.16, 11.43], [-7.86, -12.09, 11.43], [-3.14, -15.83, 11.43], [-3.14, -13.92, 11.43], [-3.14, -10.62, 12.39], [-7.86, -14.88, 12.9], [-3.14, -12.76, 13.55], [-0.0, -0.0, 13.55], [-7.85, -10.64, 14.18], [-3.14, -14.88, 14.73], [-7.85, -13.4, 15.7], [-7.85, -16.36, 15.73], [-3.15, -11.62, 15.65], [-3.15, -9.66, 15.61], [-3.13, -14.86, 16.62], [-7.86, -10.63, 16.96], [-6.26, -0.0, 17.84], [-3.1, -12.72, 17.91], [-7.83, -14.85, 18.3], [-2.68, -4.77, 33.82], [-6.82, -4.78, 33.58], [-6.79, -4.75, 31.39], [-1.51, -6.64, 30.68], [-2.51, -4.75, 28.37], [-1.51, -6.64, 28.37], [-1.48, -6.64, 26.04], [-6.75, -4.75, 25.32], [-6.83, -5.13, 23.22], [-2.69, -4.98, 22.5], [-1.54, -6.76, 21.13], [-2.87, -4.17, 20.3], [-5.82, -6.66, 33.82], [-3.68, -6.66, 33.58], [-3.64, -6.64, 31.39], [-4.65, -8.53, 30.68], [-5.66, -6.64, 28.37], [-4.65, -8.53, 28.37], [-4.62, -8.53, 26.04], [-3.61, -6.64, 25.32], [-3.84, -6.83, 23.24], [-6.18, -7.52, 23.26], [-5.58, -7.76, 20.34], [-6.22, -5.43, 20.01], [-5.82, -10.44, 33.82], [-3.68, -10.44, 33.58], [-3.64, -10.42, 31.39], [-4.65, -12.31, 30.68], [-5.66, -10.42, 28.37], [-4.65, -12.31, 28.37], [-4.62, -12.31, 26.04], [-3.61, -10.42, 25.32], [-3.5, -10.38, 23.23], [-5.62, -10.37, 22.7], [-4.93, -11.89, 20.0], [-6.38, -10.57, 18.96], [-2.68, -8.55, 33.82], [-6.82, -8.55, 33.58], [-6.79, -8.53, 31.39], [-7.79, -10.42, 30.68], [-2.51, -8.53, 28.37], [-7.79, -10.42, 28.37], [-7.76, -10.42, 26.04], [-6.75, -8.53, 25.32], [-6.86, -8.96, 21.6], [-2.38, -8.45, 22.83], [-2.85, -10.35, 19.32], [-3.29, -7.64, 19.92], [-5.82, -14.22, 33.82], [-3.68, -14.22, 33.58], [-3.64, -14.19, 31.39], [-4.65, -16.08, 30.68], [-5.66, -14.2, 28.37], [-4.65, -16.09, 28.37], [-4.62, -16.09, 26.04], [-3.61, -14.2, 25.32], [-3.67, -14.22, 23.18], [-5.86, -14.17, 22.45], [-4.83, -16.29, 21.48], [-6.15, -13.91, 20.02], [-2.68, -12.33, 33.82], [-6.82, -12.33, 33.58], [-6.79, -12.31, 31.39], [-7.79, -14.19, 30.68], [-2.51, -12.31, 28.37], [-7.79, -14.2, 28.37], [-7.76, -14.2, 26.04], [-6.75, -12.31, 25.32], [-6.71, -12.23, 23.22], [-2.57, -12.33, 22.61], [-8.14, -14.3, 21.07], [-2.84, -12.29, 20.33], [-2.68, -1.0, 33.82], [-0.54, -1.0, 33.58], [-0.5, -0.97, 31.39], [-1.51, -2.86, 30.68], [-2.51, -0.98, 28.37], [-1.51, -2.87, 28.37], [-1.48, -2.86, 26.04], [-0.47, -0.98, 25.32], [-0.51, -1.2, 22.98], [-2.72, -1.21, 22.53], [-2.83, -2.15, 19.37], [-3.34, -0.25, 20.3], [-8.96, -16.11, 33.82], [-6.82, -16.11, 33.58], [-6.79, -16.08, 31.39], [-4.65, -0.97, 30.68], [-8.8, -16.09, 28.37], [-4.65, -0.98, 28.37], [-4.62, -0.98, 26.04], [-6.75, -16.09, 25.32], [-6.76, -16.14, 23.21], [-8.94, -16.17, 22.64], [-5.03, -1.27, 21.39], [-3.21, -15.81, 19.96], [-5.82, -2.89, 33.82], [-3.68, -2.89, 33.58], [-3.64, -2.86, 31.39], [-4.65, -4.75, 30.68], [-5.66, -2.87, 28.37], [-4.65, -4.76, 28.37], [-4.62, -4.75, 26.04], [-3.61, -2.87, 25.32], [-3.67, -3.07, 23.23], [-5.82, -3.25, 22.6], [-4.94, -3.48, 20.12], [-6.39, -2.08, 19.09]], "relaxed_positions_A": [[-6.29, -6.38, 6.5], [-4.72, -4.91, 7.22], [-4.71, -7.84, 7.22], [-6.29, -3.04, 7.29], [-6.29, -1.21, 7.29], [-6.29, -6.38, 8.22], [-4.71, -2.13, 8.64], [-6.29, -8.5, 9.32], [-6.29, -4.25, 9.31], [-4.71, -6.37, 9.95], [-6.28, -2.13, 10.49], [-4.71, -0.66, 11.43], [-4.71, -3.59, 11.43], [-6.28, -7.33, 11.43], [-6.28, -5.42, 11.43], [-6.28, -2.12, 12.39], [-4.71, -6.38, 12.9], [-6.29, -4.24, 13.55], [-6.28, -8.51, 13.54], [-4.71, -2.12, 14.22], [-6.29, -6.36, 14.71], [-4.72, -4.89, 15.72], [-4.72, -7.84, 15.66], [-6.29, -3.09, 15.67], [-6.29, -1.15, 15.68], [-6.29, -6.37, 16.61], [-4.71, -2.14, 17.05], [-6.27, -8.47, 17.8], [-6.29, -4.27, 17.84], [-4.72, -6.43, 18.29], [-3.14, -6.38, 6.5], [-1.57, -4.91, 7.22], [-1.57, -7.84, 7.22], [-3.15, -3.04, 7.29], [-3.15, -1.21, 7.29], [-3.14, -6.38, 8.22], [-1.57, -2.13, 8.64], [-3.14, -8.5, 9.32], [-3.14, -4.25, 9.31], [-1.57, -6.37, 9.95], [-3.14, -2.13, 10.49], [-1.57, -0.66, 11.43], [-1.57, -3.59, 11.43], [-3.14, -7.33, 11.43], [-3.14, -5.42, 11.43], [-3.14, -2.12, 12.39], [-1.57, -6.38, 12.9], [-3.15, -4.25, 13.55], [-3.14, -8.5, 13.53], [-1.58, -2.12, 14.21], [-3.14, -6.36, 14.71], [-1.59, -4.88, 15.72], [-1.57, -7.84, 15.66], [-3.16, -3.12, 15.68], [-3.16, -1.13, 15.68], [-3.14, -6.35, 16.61], [-1.62, -2.12, 17.02], [-3.13, -8.5, 17.7], [-3.13, -4.26, 17.92], [-1.57, -6.41, 18.3], [-6.29, -14.88, 6.5], [-4.72, -13.41, 7.22], [-4.71, -16.34, 7.22], [-6.29, -11.54, 7.29], [-6.29, -9.71, 7.29], [-6.29, -14.88, 8.22], [-4.71, -10.63, 8.64], [-3.14, -0.0, 9.32], [-6.29, -12.75, 9.31], [-4.71, -14.87, 9.95], [-6.28, -10.63, 10.49], [-4.71, -9.16, 11.43], [-4.71, -12.09, 11.43], [-6.28, -15.83, 11.43], [-6.28, -13.92, 11.43], [-6.28, -10.62, 12.39], [-4.71, -14.88, 12.9], [-6.28, -12.75, 13.55], [-3.14, 0.0, 13.55], [-4.71, -10.64, 14.21], [-6.29, -14.88, 14.72], [-4.71, -13.39, 15.72], [-4.71, -16.34, 15.72], [-6.28, -11.6, 15.65], [-6.28, -9.65, 15.64], [-6.29, -14.88, 16.6], [-4.72, -10.62, 17.03], [-6.29, -17.01, 17.89], [-6.28, -12.72, 17.83], [-4.72, -14.84, 18.27], [-3.14, -14.88, 6.5], [-7.86, -13.41, 7.22], [-7.86, -16.34, 7.22], [-3.15, -11.54, 7.29], [-3.15, -9.71, 7.29], [-3.14, -14.88, 8.22], [-7.86, -10.63, 8.64], [-0.0, -0.0, 9.32], [-3.14, -12.75, 9.31], [-7.86, -14.87, 9.95], [-3.14, -10.63, 10.49], [-7.86, -9.16, 11.43], [-7.86, -12.09, 11.43], [-3.14, -15.83, 11.43], [-3.14, -13.92, 11.43], [-3.14, -10.62, 12.39], [-7.86, -14.88, 12.9], [-3.14, -12.75, 13.55], [-0.0, -0.0, 13.55], [-7.85, -10.64, 14.19], [-3.14, -14.86, 14.73], [-7.87, -13.38, 15.72], [-7.85, -16.35, 15.73], [-3.14, -11.61, 15.69], [-3.15, -9.67, 15.62], [-3.13, -14.83, 16.62], [-7.86, -10.61, 17.0], [-6.27, 0.03, 17.84], [-3.12, -12.69, 17.96], [-7.83, -14.83, 18.3], [-2.8, -4.73, 33.89], [-6.94, -4.73, 33.65], [-6.9, -4.71, 31.47], [-1.62, -6.6, 30.76], [-2.63, -4.71, 28.45], [-1.63, -6.6, 28.45], [-1.59, -6.6, 26.12], [-6.87, -4.71, 25.4], [-6.84, -5.16, 23.32], [-2.71, -4.99, 22.51], [-1.52, -6.86, 21.12], [-2.93, -4.19, 20.34], [-5.94, -6.62, 33.89], [-3.8, -6.62, 33.65], [-3.76, -6.6, 31.47], [-4.77, -8.48, 30.76], [-5.77, -6.6, 28.45], [-4.77, -8.49, 28.45], [-4.74, -8.49, 26.12], [-3.73, -6.6, 25.4], [-3.83, -6.84, 23.3], [-6.28, -7.42, 23.32], [-5.55, -7.79, 20.41], [-6.22, -5.44, 20.03], [-5.94, -10.4, 33.89], [-3.8, -10.4, 33.65], [-3.76, -10.37, 31.47], [-4.77, -12.26, 30.76], [-5.77, -10.38, 28.45], [-4.77, -12.27, 28.45], [-4.74, -12.27, 26.12], [-3.73, -10.38, 25.4], [-3.52, -10.52, 23.3], [-5.62, -10.65, 22.62], [-5.06, -11.87, 20.22], [-6.36, -10.54, 18.99], [-2.8, -8.51, 33.89], [-6.94, -8.51, 33.65], [-6.9, -8.49, 31.47], [-7.91, -10.37, 30.76], [-2.63, -8.49, 28.45], [-7.91, -10.38, 28.45], [-7.88, -10.38, 26.12], [-6.87, -8.49, 25.4], [-6.8, -8.99, 21.76], [-2.39, -8.53, 22.91], [-3.04, -10.36, 19.35], [-3.29, -7.76, 19.96], [-5.94, -14.18, 33.89], [-3.8, -14.18, 33.65], [-3.76, -14.15, 31.47], [-4.77, -16.04, 30.76], [-5.77, -14.16, 28.45], [-4.77, -16.05, 28.45], [-4.74, -16.04, 26.12], [-3.73, -14.16, 25.4], [-3.63, -14.55, 23.26], [-5.84, -14.45, 22.56], [-4.62, -16.59, 21.53], [-6.17, -13.92, 20.05], [-2.8, -12.29, 33.89], [-6.94, -12.29, 33.65], [-6.9, -12.26, 31.47], [-7.91, -14.15, 30.76], [-2.63, -12.27, 28.45], [-7.91, -14.16, 28.45], [-7.88, -14.16, 26.12], [-6.87, -12.27, 25.4], [-6.74, -12.47, 23.28], [-2.62, -12.55, 22.66], [-8.12, -14.38, 21.13], [-2.92, -12.28, 20.4], [-2.8, -0.95, 33.89], [-0.65, -0.96, 33.65], [-0.62, -0.93, 31.47], [-1.62, -2.82, 30.76], [-2.63, -0.93, 28.45], [-1.63, -2.82, 28.45], [-1.59, -2.82, 26.12], [-0.58, -0.93, 25.4], [-0.48, -1.63, 21.96], [-2.06, -1.12, 23.5], [-2.97, -2.14, 19.39], [-3.27, -0.16, 20.29], [-9.08, -16.06, 33.89], [-6.94, -16.07, 33.65], [-6.9, -16.04, 31.47], [-4.77, -0.93, 30.76], [-8.91, -16.05, 28.45], [-4.77, -0.93, 28.45], [-4.74, -0.93, 26.12], [-6.87, -16.05, 25.4], [-6.83, -16.39, 23.33], [-9.18, -16.86, 23.34], [-4.57, -1.32, 21.66], [-3.23, -15.74, 19.94], [-5.94, -2.84, 33.89], [-3.8, -2.84, 33.65], [-3.76, -2.82, 31.47], [-4.77, -4.71, 30.76], [-5.77, -2.82, 28.45], [-4.77, -4.71, 28.45], [-4.74, -4.71, 26.12], [-3.73, -2.82, 25.4], [-3.52, -2.99, 23.32], [-5.63, -3.43, 22.64], [-4.99, -3.4, 20.13], [-6.42, -2.08, 18.97]], "largest_force_eV_per_A": 0.046}, "notes_on_the_results": {"warnings": ["The joined cell has rearranged, moving an atom of Cu in CuS by 1.7 Å, and another search could end elsewhere.", "The crystals have begun to react or mix, and the values include that. These atoms have lost at least half of their shortest bonds to their own crystal, and are bonded to the other: 3 S of CuS (from Cu to Mo).", "The pairs of endings don't all have the same shares of the elements at their interfaces. Between those that differ, the true order depends on the elements' chemical potentials, which the ranking leaves out.", "The comparison with measurements ranked the pairs of endings by their works of separation less the learned potential's costs of cutting their faces, and wasn't repeated with this ranking."]}, "run_times": ["structure search with the learned potential PET-MAD and D3 (228 atoms): 567 s on 16 vCPUs (Intel Xeon).", "r²SCAN+rVV10 relaxation of a slab in our DFT code, 7 runs (108 to 228 atoms): 172 to 2,879 s each on 16 vCPUs (AMD EPYC, Intel Xeon).", "r²SCAN+rVV10 single point of a slab in our DFT code, 3 runs (228 atoms): 268 to 416 s each on 60 vCPUs (AMD EPYC).", "r²SCAN+rVV10 single point of a slab in our DFT code, 4 runs (108 to 120 atoms): 133 to 341 s each on 16 vCPUs (Intel Xeon).", "r²SCAN+rVV10 single points of two or three slabs that differ in their far faces, for the ranking, in our DFT code (12 to 24 atoms): 407 s on 16 vCPUs (Intel Xeon)."]}